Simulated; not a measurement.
{"formula": "K3AgHf3S8", "space_group": "R-3m", "property": "refractive index and optical absorption", "method": {"name": "r²SCAN by independent particles, moved to HSE06's gap, without excitons, local fields, phonons or spin–orbit coupling", "program": "dft", "known_error": "In our tests on 54 crystals with direct gaps over 1.2 eV, it missed the refractive index measured below the gap by 3% on average, while Abbe numbers were about a quarter too high, and absorption near the edge was often only half the measured."}, "notes": ["The onsets share the error of HSE06's gap. In our tests on nine compounds of Cu with an early transition metal, HSE06 was usually too wide, by 0.3 eV on average, and in two such oxides of Ag it was within 0.25.", "Coordinates of k are in the reciprocal axes of the conventional cell.", "The remaining notes are on the crystal's structure and ground state.", "r²SCAN puts Cu's and Ag's filled d levels too high, so such a compound's gap is typically 0.6 to 1.1 eV too narrow, and can close."], "caution": "Some of these results are doubtful; see the notes after them.", "values": {"refractive_index_at_long_wavelengths": 2.49, "electronic_permittivity": 6.18, "refractive_index_at_589_nm": 2.73, "refractive_index_at_589_nm_by_polarisation": {"across c": 2.9, "along c": 2.37}, "birefringence_at_long_wavelengths": 0.359, "birefringence_at_589_nm": 0.523, "abbe_number": null, "onset_of_direct_absorption_at_1_per_μm_eV": 1.11, "onset_above_band_gap_eV": 0.1, "onset_of_direct_absorption_at_10_per_μm_eV": 2.57, "direct_absorption_at_589_nm_per_μm": 2.9, "efficiency_of_an_ideal_solar_cell_0.5_μm_thick_by_direct_absorption_percent": 23.4}, "structure": {"cell": {"a": 7.58, "c": 21.935}, "sites": [["K", "9d", 0.5, 0, 0.5], ["Ag", "3a", 0, 0, 0], ["Hf", "9e", 0.5, 0, 0], ["S", "6c", 0, 0, 0.2676], ["S", "18h", 0.1544, 0.8456, 0.6022]], "relaxed_in": "r²SCAN", "starting_structure": "a calculated one from the Alexandria database"}, "ground_state": {"method": "r²SCAN", "program": "dft", "energy_above_hull_meV_per_atom": 67, "magnetic_order": "none"}, "notes_on_the_results": {"notes": ["Every transition is moved up by 0.62 eV, which makes the least direct gap 1.07 eV, as in HSE06. The band gap in HSE06 is 1.00 eV, and without phonons nothing is absorbed between the two.", "The transition across r²SCAN's least direct gap, at the zone-boundary point k = (0, 0.5, 1), is weak: its Kane energy 2|p|²/m is 0.05 eV, as a mean over polarisations (0.07 across c and 0.00 along c). The first transition at that point whose mean Kane energy is 1 eV or more lies 1.87 eV higher.", "Some polarisation reaches 1 per μm at 1.09 eV, and at 2.80 eV all of them do, a spread of 1.70 eV. By axis, it is first reached at 1.09 eV across c and 2.80 eV along c. In between, the strongest absorption falls back to 0.93 per μm, at 1.53 eV.", "Up to 8 eV, the mean ε₂, smoothed by 0.1 eV, has 5 peaks, of which the lowest in energy and the most prominent are 0.51 at 1.3 eV, 5.0 at 3.4 eV, 6.1 at 4.4 eV and 6.5 at 7.3 eV.", "Light of 589 nm lies above the direct gap, so the index there is the real part of a complex one, which we haven't tested and which can change fast with the wavelength. The mean index rises by 0.3473 from 656 to 486 nm, for an Abbe number of 5.0, which doesn't count, since the crystal absorbs at or near those wavelengths.", "Sunlight (AM1.5G) offers 48.0 mA/cm² above the band gap of 1.00 eV, of which a film 500 nm thick on a mirror, with no reflection at its front, absorbs 36.0 by direct transitions. With only the radiative loss of a perfect absorber with that gap, a film's efficiency would be 23.4%. That is as uncertain as the absorption near the edge.", "The shift exceeds the gap that it corrects, so the strength of the absorption near the edge is uncertain."]}, "run_times": {"this_property": ["HSE06 single point with band energies (15 atoms, 50 k-points, bands at 2 k-points): 2.2 min on 16 vCPUs (Intel Xeon).", "r²SCAN single point with independent-particle optics (15 atoms, 108 k-points, 168 bands, k·p interpolation between the k-points): 2.0 min on 4 vCPUs (Intel Xeon).", "r²SCAN single point with independent-particle optics (15 atoms, 108 k-points, 1 k-point for the optics, 35 empty bands): 37 s on 4 vCPUs (Intel Xeon).", "Together these used 46 vCPU-minutes."]}}